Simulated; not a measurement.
{"formula": "KInI2", "space_group": "P4/mmm", "property": "Bader charges", "method": {"name": "r²SCAN+rVV10, with Bader's analysis of the density", "program": "our DFT code", "known_error": "In our tests on over 100 crystals, our DFT code's and VASP's mean charges of an element differed by 0.01 e in the median, and by about 0.3 e at most, in perchlorates, where our DFT code's match a calculation with all the electrons."}, "notes": ["Sites are numbered by element in the order of the structure's list, and are given only where an element's atoms differ by 0.05 e or more.", "A Bader charge is not an oxidation state: in a salt it's usually smaller, and in an alloy it also counts how the atoms share the space.", "Our own script averages the atoms' charges, and gives any maximum of the density on a bond between two like atoms of a non-metal or metalloid to those atoms.", "The values leave out spin–orbit coupling.", "The remaining notes are on the crystal's structure and ground state.", "The gap of a halide in r²SCAN+rVV10 is typically 25 to 35% too narrow, by our tests."], "structure": {"cell": {"a": 4.908, "c": 6.939}, "sites": [["K", "1a", 0, 0, 0], ["In", "1d", 0.5, 0.5, 0.5], ["I", "1b", 0, 0, 0.5], ["I", "1c", 0.5, 0.5, 0]], "relaxed_in": "r²SCAN+rVV10", "starting_structure": "a calculated one from the Open Quantum Materials Database"}, "values": {"mean_charges_e": {"K": 0.82, "In": 0.62, "I": -0.72}, "charges_of_unlike_sites_e": {"I1": -0.69, "I2": -0.75}, "mean_basin_volumes_Å3": {"K": 22.5, "In": 32.9, "I": 55.9}}, "ground_state": {"method": "r²SCAN+rVV10", "program": "our DFT code", "energy_above_hull_meV_per_atom": 30, "magnetic_order": "none"}, "run_times": {"this_property": ["Our DFT code, r²SCAN+rVV10 single point with Bader charges (4 atoms, 216 k-points): 7 s on 4 vCPUs (AMD EPYC)."]}}